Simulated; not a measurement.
{"formula": "Li3SrTcN3", "space_group": "R-3", "property": "spin–orbit splittings at the band edges", "method": {"name": "r²SCAN with spin–orbit coupling", "program": "dft", "known_error": "In our tests on 11 semiconductors with no atom heavier than tellurium, r²SCAN's split-off energies were typically 5% under the measured ones (in Carrier and Wei, arXiv:cond-mat/0403409), while its gaps are usually too narrow, and its spin splittings have had only one test against measurement (Sakano et al., arXiv:1205.3005)."}, "notes": ["The bands, and so the gap, were made self-consistent with spin–orbit coupling, with no atom moved.", "The crystal has an inversion, which with time reversal keeps every level twofold, so no band's spins are split.", "Coordinates of k are in the reciprocal axes of the conventional cell."], "values": {"r²SCAN_gap_without_the_coupling_eV": 1.06, "r²SCAN_gap_with_the_coupling_eV": 1.06, "valence_top_at": "near k = (0.08, 0.46, 1)", "conduction_bottom_at": "near k = (0.4, 0.21, 0.38)", "valence_spin_splitting_meV": 0, "valence_spin_splitting_coefficient_α_eV_Å": 0, "conduction_spin_splitting_meV": 0, "conduction_spin_splitting_coefficient_α_eV_Å": 0}, "structure": {"cell": {"a": 5.895, "c": 19.234}, "sites": [["Li", "18f", 0.0255, 0.3933, 0.3684], ["Sr", "6c", 0, 0, 0.1627], ["Tc", "6c", 0, 0, 0.4395], ["N", "18f", 0.0029, 0.3044, 0.5919]], "relaxed_in": "r²SCAN", "starting_structure": "a guess, made by putting other elements into another crystal's structure, and relaxing or resizing it with learned potentials"}, "ground_state": {"method": "r²SCAN", "program": "dft", "energy_above_hull_meV_per_atom": 0, "magnetic_order": "none"}, "notes_on_the_results": {"notes": ["Without the coupling, neither edge is a threefold level that lies clear of the other bands, so no split-off energy is given.", "The remaining notes are on the crystal's structure and ground state.", "At its size, the gap in r²SCAN is typically 20 to 40% too narrow, by our tests, and can be under half the real one."]}, "run_times": {"this_property": ["r²SCAN+SOC single point with band energies (16 atoms, 4×4×4 k-mesh, with a search for the band edges over many further k-points): 8 s on 16 vCPUs (AMD EPYC)."]}}